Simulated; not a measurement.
{"formula": "Ca3Al3NbSi2O14", "space_group": "P321", "property": "surface energy and band edges", "of": {"face": "(1 0 -1 1)", "terminations": ["half a plane of O, with Al at 0.10 Å beneath it as cut", "half a plane of O, with Ca at 0.18 Å beneath it as cut"]}, "method": {"name": "r²SCAN on a slab", "program": "dft"}, "notes": ["The cut leaves half of one plane on each side, and a face that ends in a whole plane can have very different values.", "The cut breaks 11.7 Ca–O (2.40 to 2.84 Å), 4.4 Al–O (1.76 Å) and 1.5 Si–O (1.64 Å) bonds per nm², for the two new faces together.", "The slab's two sides differ, so its energy and stress are their means, and any pair of numbers is in the order of the terminations.", "The slab is bare and stoichiometric. A learned potential (PET-OMat) chose its cut.", "The remaining notes are on the crystal's structure and ground state.", "In a wide-gap oxide of Ti, V, Nb, Ta, Mo or W, the gap in r²SCAN is typically 0 to 15% below the measured edge of absorption, by our tests."], "caution": "Some of these results are doubtful; see the notes after them.", "values": {"mean_surface_energy_J_per_m2": null, "ionisation_energy_eV": null, "electron_affinity_eV": null}, "structure": {"cell": {"a": 8.011, "c": 4.911}, "sites": [["Ca", "3e", 0.4232, 0, 0], ["Al", "3f", 0.7435, 0, 0.5], ["Nb", "1a", 0, 0, 0], ["Si", "2d", "1/3", "2/3", 0.4558], ["O", "2d", "1/3", "2/3", 0.7812], ["O", "6g", 0.0905, 0.2269, 0.7579], ["O", "6g", 0.155, 0.6835, 0.3197]], "relaxed_in": "r²SCAN", "starting_structure": "a calculated one from the Materials Cloud three-dimensional crystals database, as copied in the data set Massive Atomic Diversity", "slab": {"atoms": 115, "thickness_A": 20.0, "surface_cell": {"a": 8.01, "b": 9.4, "gamma": 64.8}}}, "ground_state": {"method": "r²SCAN", "program": "dft", "energy_above_hull_meV_per_atom": 17, "magnetic_order": "none"}, "notes_on_the_results": {"notes": ["As cut, the slab has an electric field inside, from a polar cut or from charge that passes between its sides, and it wasn't relaxed. Another termination of this face needn't have one. Such a field tilts a slab's levels, and makes its energy depend on its thickness. So its figures are unreliable, and none is given as a value."], "on_the_method": {"known_error": "None applies, since it gives no value."}}, "run_times": {"this_property": ["The learned potential PET-OMat, first guess at the structure, which DFT may not use (23 atoms): 12 s on 4 vCPUs (Intel Xeon).", "The learned potential PET-OMat, screening and relaxations of candidate slabs, 5 runs (at most 128 atoms): from 2.2 min (1 face) to 14 min (13 faces) on 16 vCPUs, summing to 24 min.", "r²SCAN relaxation in a fixed cell, 6 runs (cell with vacuum): from 31 s (46 atoms, 8 k-points, 6 steps) to 2.3 min (138 atoms, 4 k-points, 9 steps) on 16 vCPUs (AMD EPYC), summing to 7.3 min.", "r²SCAN single point, 22 runs: from 22 s (23 atoms, 686 k-points) to 9.2 min (138 atoms, 36 k-points, cell with vacuum) on 16 vCPUs (AMD EPYC), summing to 60 min.", "r²SCAN single point, 7 runs: from 12 s (23 atoms, 45 k-points) to 52 s (23 atoms, 108 k-points) on 4 vCPUs (AMD EPYC), summing to 3.5 min.", "r²SCAN single point with band energies, 3 runs (cell with vacuum): from 73 s (69 atoms, 15 k-points, bands at 22 k-points) to 3.3 min (138 atoms, 9 k-points, bands at 14 k-points) on 16 vCPUs (AMD EPYC), summing to 7.4 min.", "r²SCAN single point with band energies, 2 runs (23 atoms, 36 k-points, bands at 1 k-point): 12 to 18 s each on 4 vCPUs (AMD EPYC).", "HSE06 single point with band energies (23 atoms, 36 k-points, bands at 5 k-points): 55 s on 16 vCPUs (Intel Xeon).", "HSE06 single point (46 atoms, 6 k-points, cell with vacuum): 5.7 min on 16 vCPUs (AMD EPYC).", "Together these used 28 vCPU-hours.", "These runs were for 7 cuts of its faces together."]}}